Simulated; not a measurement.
{"formula": "BiCuPdS3", "space_group": "P2_12_12_1", "property": "band gap", "method": {"name": "HSE06, without phonons or spin–orbit coupling, but for the values that name the coupling", "program": "dft", "known_error": "In our tests on nine compounds of Pd, Pt or Ir without moments, none an oxide, fluoride or chloride, HSE06 missed the measured gap by 0.3 eV on average, either way."}, "notes": ["HSE06's band edges were sought on its k-mesh, at points where the ground state's bands lie at or near their edges, and where its own levels pointed to a narrower gap. So a place that symmetry doesn't fix is usually taken from those bands, and is only rough.", "The change that spin–orbit coupling makes to the gap is from HSE06 made self-consistent with it.", "Coordinates of k are in the reciprocal axes of the conventional cell."], "caution": "The crystal's structure or ground state is in some doubt; see the notes after the results.", "structure": {"cell": {"a": 4.981, "b": 7.69, "c": 12.779}, "sites": [["Bi", "4a", 0.0724, 0.1201, 0.128], ["Cu", "4a", 0.0239, 0.1192, 0.4371], ["Pd", "4a", 0.0046, 0.6311, 0.7507], ["S", "4a", 0.2279, 0.6342, 0.9148], ["S", "4a", 0.2292, 0.1261, 0.9114], ["S", "4a", 0.2433, 0.3801, 0.7039]], "relaxed_in": "r²SCAN", "starting_structure": "a calculated one from the Open Quantum Materials Database"}, "values": {"band_gap_eV": 1.33, "gap_type": "direct", "valence_top_at": "near k = (0.33, 0, 0)", "conduction_bottom_at": "near k = (0.33, 0, 0)", "least_direct_gap_eV": 1.33, "band_gap_with_spin_orbit_eV": 1.13, "gap_type_with_spin_orbit": "indirect, but nearly direct", "least_direct_gap_with_spin_orbit_eV": 1.15}, "ground_state": {"method": "r²SCAN", "program": "dft", "energy_above_hull_meV_per_atom": 0, "band_gap_eV": 0.66, "band_gap_with_spin_orbit_eV": 0.58, "magnetic_order": "none"}, "notes_on_the_results": {"notes": ["The valence bands are as high at the zone-boundary point k = (0, 0, 0.5), to within 0.01 eV.", "The coupling changes the ground state's gap by at most a third, and on average narrows its direct gaps by under a third of the least one, so the bands are taken not to be inverted by it.", "The remaining notes are on the crystal's structure and ground state.", "The ground state's band edges weren't searched for again with spin–orbit coupling, so its gap with that may be too wide."]}, "run_times": {"this_property": ["HSE06 single point with band energies, 2 runs (24 atoms, bands at 9 k-points): 49 s (30 k-points) and 55 s (54 k-points) on 32 vCPUs (AMD EPYC).", "HSE06 single point with band energies (24 atoms, 8 k-points, bands at 8 k-points): 46 s on 16 vCPUs (AMD EPYC).", "HSE06+SOC single point with band energies (24 atoms, 30 k-points, bands at 1 k-point): 5.7 min on 32 vCPUs (AMD EPYC).", "Together these used 4.2 vCPU-hours."]}}